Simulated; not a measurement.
{"formula": "ZnMnGa4Se8", "space_group": "C2", "property": "magnetic ground state among collinear orders", "method": {"name": "r²SCAN+rVV10", "program": "dft", "known_error": "On insulators without a U in our tests, it told rightly whether a magnet has a net moment or is an antiferromagnet in 124 of 135, missed measured ordered moments by 0.4 μB on average, and gave an order to 9 of 22 that really have none. Its competing phases and elements may have used one too. Put on one zero, their energies agreed within 0.13 meV per atom in nine of ten, but about one magnetic run in fifty ended in another state."}, "notes": ["The moments are spins alone, and a site's is that within a sphere whose radius is about 0.4 of its atom's shortest bond.", "Without a U, the gap in r²SCAN+rVV10 of a compound with moments on an open d shell can be several times too narrow."], "caution": "Some of these results are doubtful; see the notes after them.", "structure": {"cell": {"a": 7.892, "b": 10.853, "c": 7.894, "beta": 90.03}, "sites": [["Zn", "2a", 0, 0, 0], ["Mn", "2b", 0, 0.4986, 0.5], ["Ga", "2a", 0, 0.4984, 0], ["Ga", "2b", 0, 0.0002, 0.5], ["Ga", "4c", 0.2497, 0.2494, 0.7533], ["Se", "4c", 0.0103, 0.8673, 0.7467], ["Se", "4c", 0.0125, 0.3633, 0.2413], ["Se", "4c", 0.2425, 0.1354, 0.4904], ["Se", "4c", 0.2455, 0.6313, 0.9871]], "relaxed_in": "r²SCAN+rVV10", "starting_structure": "a calculated one from the Alexandria database"}, "values": {"magnetic_order": "antiferromagnetic", "kind_of_order_is_decided_in_this_method": true, "net_moment_μB_per_formula_unit": 0.0, "site_moments_μB": {"Mn": [4.25, -4.25]}, "list_of_orders": [{"order": "the ground state's order (spins opposed in half of the Mn–Mn pairs at 6.71 Å and all at 7.89 Å)", "energy_meV_per_magnetic_atom": -8.1}, {"order": "spins opposed in all of the Mn–Mn pairs at 6.71 Å and all at 7.89 Å", "energy_meV_per_magnetic_atom": -5.0}, {"order": "spins opposed in none of the Mn–Mn pairs at 6.71 Å and all at 7.89 Å", "energy_meV_per_magnetic_atom": -4.8}, {"order": "spins opposed in half of the Mn–Mn pairs at 6.71 Å and none at 7.89 Å", "energy_meV_per_magnetic_atom": -4.5}, {"order": "parallel spins", "energy_meV_per_magnetic_atom": 0}]}, "ground_state": {"method": "r²SCAN+rVV10", "program": "dft", "energy_above_hull_meV_per_atom": 1}, "notes_on_the_results": {"notes": ["By their coarse meshes of k-points, the list's energies can be several meV off.", "Spins are opposed in half of the Mn–Mn pairs at 6.71 Å and in all at 7.89 Å. The spins form alternating (111) layers, 5.0 Å apart. With its spins parallel, the net moment is 5.00 μB per formula unit, which counts the spin outside the spheres too.", "This is the lowest state found from six collinear starts. The list's distances and energies, per Mn, are from rougher runs with fewer k-points, on the structure relaxed from parallel spins. With the full k-points, and relaxed only where that promised a gain, this state lies 7.9 meV per Mn below parallel spins. Relaxing this order promised next to no gain, so its structure is the one to which the parallel start relaxed. The list leaves out further states, from −2.0 up."]}}